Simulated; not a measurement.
{"formula": "V5O12", "space_group": "P1", "property": "band gap", "method": {"name": "HSE06, without phonons or spin–orbit coupling", "program": "dft", "known_error": "In our tests on seven magnetic oxides of Ti or V, HSE06's gap was 0.9 to 2.2 eV wider than the measured one."}, "notes": ["The least direct gap is taken within one spin.", "HSE06 can hold up moments and open a false gap in a compound that is really a metal, as many with one d electron or a mixed valence are.", "Coordinates of k are in the reciprocal axes of the conventional cell.", "The remaining notes are on the crystal's structure and ground state.", "r²SCAN+U can choose the wrong magnetic order, or give one to a crystal that really has none.", "A U can give moments to a compound with one d electron that really has none, as it does the metal SrVO₃, and VO₂, whose ions really pair."], "caution": "The crystal's structure or ground state is in some doubt; see the notes after the results.", "structure": {"cell": {"a": 4.881, "b": 5.249, "c": 7.34, "alpha": 97.12, "beta": 90.06, "gamma": 91.31}, "sites": [["V", "1a", 0, 0, 0], ["V", "1a", 0.0229, 0.4287, 0.2923], ["V", "1a", 0.479, 0.9026, 0.7592], ["V", "1a", 0.5374, 0.8991, 0.293], ["V", "1a", 0.9678, 0.4048, 0.7535], ["O", "1a", 0.106, 0.3676, 0.5431], ["O", "1a", 0.1688, 0.7081, 0.8604], ["O", "1a", 0.1849, 0.0233, 0.1988], ["O", "1a", 0.3008, 0.1649, 0.8542], ["O", "1a", 0.3223, 0.5507, 0.2442], ["O", "1a", 0.3928, 0.8805, 0.5426], ["O", "1a", 0.6821, 0.8615, 0.037], ["O", "1a", 0.6824, 0.5531, 0.7288], ["O", "1a", 0.6885, 0.1776, 0.3459], ["O", "1a", 0.8132, 0.0619, 0.7523], ["O", "1a", 0.831, 0.6831, 0.3445], ["O", "1a", 0.9073, 0.3363, 0.046]], "relaxed_in": "r²SCAN+U (U = 1 eV on V)", "starting_structure": "a calculated one from the Alexandria database"}, "values": {"band_gap_eV": 2.19, "gap_type": "indirect", "valence_top_at": "zone-boundary point k = (0.5, 0, 0)", "conduction_bottom_at": "Γ", "least_direct_gap_eV": 2.3, "least_direct_gap_at": "zone-boundary point k = (0.5, 0, 0)", "sizes_of_the_largest_moments_within_atomic_spheres_μB": {"V": 0.68, "O": 0.1}}, "ground_state": {"method": "r²SCAN+U", "program": "dft", "energy_above_hull_meV_per_atom": 67, "band_gap_eV": 1.01, "magnetic_order": "ferromagnetic", "kind_of_order_is_decided_in_this_method": false}, "notes_on_the_results": {"notes": ["Both edges belong to the majority spin.", "The remaining notes are on the crystal's structure and ground state.", "Another structure of this formula, one from the Materials Project in space group P2_1/c, lies 39 meV per atom below the crystal.", "The magnetic order is undecided, since the lowest states are too close to rank with confidence.", "The gap depends on the order: in r²SCAN+U and on the same k-points, another state, with opposed spins and no net moment, has a gap that is 0.10 eV wider."]}, "run_times": {"this_property": ["HSE06 single point with band energies (17 atoms, 48 k-points, bands at 5 k-points, spin-polarised): 1.7 min on 16 vCPUs (AMD EPYC)."]}}